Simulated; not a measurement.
{"formula": "AlCrUO6", "space_group": "P-31c", "property": "magnetic ground state among collinear orders", "method": {"name": "r²SCAN+U (U = 1 eV on Cr and 1 eV on uranium)", "program": "dft", "known_error": "On oxides and halides with a U in our tests, it told rightly whether a magnet has a net moment or is an antiferromagnet in 158 of 184, missed measured ordered moments by 0.3 μB on average, and gave an order to 10 of 11 that really have none."}, "notes": ["The moments are spins alone, and a site's is that within a sphere whose radius is about 0.4 of its atom's shortest bond.", "The values with spin–orbit coupling rest on a further run, with no atom moved and the spins started along c. All the others leave it out.", "In our tests on oxides, the gap in r²SCAN with a U missed measured ones by 0.5 eV on average, and was about as often too wide as too narrow.", "With spin–orbit coupling a gap in r²SCAN+U is usually too narrow, so it needn't be nearer the real one than the gap without."], "caution": "Some of these results are doubtful; see the notes after them.", "values": {"magnetic_order": "ferromagnetic", "kind_of_order_is_decided_in_this_method": true, "net_moment_μB_per_formula_unit": 3.0, "magnetisation_T": 0.36, "site_moments_μB": {"Cr": 2.37, "U": 0.16}, "with_spin_orbit": {"sizes_of_spin_moments_μB": {"Cr": 2.37, "U": 0.14}, "net_spin_moment_μB_per_formula_unit": 2.99}, "without_it_on_the_same_k_points": {"sizes_of_spin_moments_μB": {"Cr": 2.37, "U": 0.16}, "net_spin_moment_μB_per_formula_unit": 3.0}, "list_of_orders": [{"order": "parallel spins", "energy_meV_per_magnetic_atom": 0}, {"order": "spins opposed in none of the Cr–Cr pairs at 4.94 Å and half at 5.41 Å", "energy_meV_per_magnetic_atom": 1.5}, {"order": "spins opposed in 2/3 of the Cr–Cr pairs at 4.94 Å and 2/3 at 5.41 Å", "energy_meV_per_magnetic_atom": 2.3}, {"order": "spins opposed in none of the Cr–Cr pairs at 4.94 Å and all at 5.41 Å", "energy_meV_per_magnetic_atom": 2.9}]}, "structure": {"cell": {"a": 4.941, "c": 9.186}, "sites": [["Al", "2c", "1/3", "2/3", 0.25], ["Cr", "2d", "2/3", "1/3", 0.25], ["U", "2b", 0, 0, 0], ["O", "12i", 0.0106, 0.3498, 0.1348]], "relaxed_in": "r²SCAN+U (U = 1 eV on Cr and 1 eV on uranium)", "starting_structure": "a calculated one from the Alexandria database"}, "ground_state": {"method": "r²SCAN+U", "program": "dft", "energy_above_hull_meV_per_atom": 12}, "notes_on_the_results": {"notes": ["By their coarse meshes of k-points, the list's energies can be several meV off.", "This is the lowest state found from seven collinear starts. The list's distances and energies, per Cr, are from rougher runs with fewer k-points, on the structure relaxed from parallel spins. With the full k-points, and relaxed only where that promised a gain, the best other state lies 1.4 meV per Cr higher. The list leaves out further states, from +4.0 up."]}}